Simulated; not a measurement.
{"formula": "Fe2C", "space_group": "Pbcn", "property": "magnetocrystalline anisotropy and orbital moments", "method": {"name": "r²SCAN with spin–orbit coupling, in the projected form, by second variation, summed by tetrahedra, without the spins' canting", "program": "dft", "known_error": "On 20 ferromagnetic metals in our tests, given their measured structures and orders, it had the measured easy direction for 16 and the anisotropy constant within a factor of two for 10, but another order can reverse its sign. r²SCAN has no unique form for spins that can tilt. On 60 random magnets with small cells, in the DFT code but with smearing, older PAW data and coarser k-meshes, the spin–orbit part in its multicollinear form, which we trust less, differed from the projected form's by a median of 21%, and had the other sign for 6."}, "notes": ["The anisotropy field is 2K/M, the magnetic hardness is √(K/μ₀M²), and the bound on the energy product is for a coercivity as large as that field.", "The anisotropy is for 0 K, and includes the dipolar energy. We haven't tested the orbital moments against measurements.", "The remaining notes are on the crystal's structure and ground state.", "r²SCAN puts the magnetic metals Cr, Fe and Co too low in energy beside many of their compounds, so one that has been made can seem unstable, most of all where that element is among its competing phases.", "r²SCAN can give a metal moments that are too large, or that the real one lacks, and can choose the wrong order."], "structure": {"cell": {"a": 4.208, "b": 5.544, "c": 4.876}, "sites": [["Fe", "8d", 0.253, 0.1162, 0.0786], ["C", "4c", 0, 0.8661, 0.25]], "relaxed_in": "r²SCAN", "starting_structure": "a calculated one from the Alexandria database"}, "values": {"anisotropy_constant_MJ_per_m3": 0.97, "anisotropy_energy_meV_per_magnetic_atom": 0.086, "easy_axis": "c", "hard_axis": "a", "direction_is_clear_of_the_k_point_error": true, "anisotropy_field_T": 1.5, "magnetic_hardness_parameter": 0.69, "bound_on_the_energy_product_kJ_per_m3": 515, "spin_magnetisation_T": 1.61, "orbital_moments_μB": {"spins along c": {"Fe": 0.044}, "spins along b": {"Fe": 0.04}}}, "measured": ["Measured on Fe2C (ε): saturation moment per atom 1.15 μB."], "ground_state": {"method": "r²SCAN", "program": "dft", "energy_above_hull_meV_per_atom": 197, "magnetic_order": "ferromagnetic"}, "notes_on_the_results": {"notes": ["Spin–orbit coupling is added to the collinear state by second variation. In r²SCAN the spin moments within atomic spheres are Fe 1.97, C −0.16 μB.", "The easiest direction is c. Spins along b cost 0.086 meV per magnetic atom more, and along a, the hardest, 0.120. The barrier between the first two is K = 0.97 MJ/m³, to within about 0.02 from the k-points and how they are summed.", "In meV per magnetic atom, the energy along b less that along c is made of +0.083 from spin–orbit coupling in second variation with smearing, +0.004 from removing the smearing and −0.001 from the dipolar fields between the atoms (without a sample's shape). Half the change in each element's spin–orbit energy is Fe +0.082, C +0.000. That splits what two elements cause together equally between them, and would add up to the first part if second order were exact.", "Orbital moments are means over a site's atoms, projected on orthogonalised (Löwdin) atomic orbitals, in second variation, and positive where parallel to the atom's spin.", "The dipolar part is summed over the spin density of the run without spin–orbit coupling. It leaves out each atom's field on itself, taking an atom to be all the points that lie nearest to it. With touching spheres as the atoms, it would be +0.000 meV per magnetic atom, in place of −0.001.", "In its projected form, r²SCAN sees the spin density only along the direction that is being tested, so a tilt of the spins away from that direction has no exchange field. Symmetry lets the spins cant when they lie along some of these directions. The projected form leaves out the energy of that canting, which can exceed the whole anisotropy, and reverse its sign.", "The finest k-mesh has 3,600 points. The directions' energies are summed on it by tetrahedra, which have no smearing but converge more slowly with the k-mesh. The density, the spin and orbital moments and the elements' shares have a Gaussian smearing of 0.1 eV. The PAW data and the cutoff, of 561 eV, are the defaults of the DFT code."]}, "run_times": {"this_property": ["r²SCAN single point (12 atoms, 450 k-points, spin-polarised): 20 s on 4 vCPUs (Intel Xeon).", "NumPy and SciPy, dipolar sum over the spin density: 3 s on 4 vCPUs (Intel Xeon).", "r²SCAN single point with force-theorem magnetic anisotropy, continued from the converged state (12 atoms, 450 k-points, 3,600-point k-mesh for the non-self-consistent bands, spin-polarised): 4.0 min on 4 vCPUs (Intel Xeon).", "Together these used 18 vCPU-minutes."]}}